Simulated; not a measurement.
{"material": "amorphous Ge₁₉Te₈₁", "nominal_atomic_percent": {"Ge": 19.0, "Te": 81.0}, "how_its_cells_were_made": "A learned potential (a NEP) cooled 6 melts of about 100 atoms (starting temperature 1200 K) at 0.7 K/ps, under 0.3 GPa, and another, PET-MAD, annealed them. VASP, in r²SCAN+rVV10 without spin, then relaxed each glass's atoms and volume at 0 K. The melts were cooled under a load, which was chosen to bring six trial glasses near their measured densities. So fast a quench leaves more disorder than a real glass has, and the composition may really crystallise or unmix.", "cell": "Number 1 of 6. One cell's values scatter about the glass's.", "atoms_in_the_cell": {"Ge": 19, "Te": 81}, "structure": {"method": "A learned potential's quench, last relaxed in r²SCAN+rVV10 by our DFT code.", "cubic_cell_side_angstrom": 15.2, "positions_angstrom": {"Ge": [[12.45, 0.18, 0.2], [7.03, 5.38, 2.52], [5.82, 5.45, 11.62], [1.3, 2.63, 1.67], [1.75, 10.0, 6.99], [3.06, 12.39, 10.04], [7.95, 4.0, 14.36], [7.74, 6.89, 9.03], [4.22, 12.97, 1.28], [1.96, 3.15, 13.24], [9.69, 4.07, 10.81], [13.95, 6.3, 2.03], [5.49, 0.65, 9.19], [0.64, 11.0, 0.98], [10.43, 7.71, 1.43], [0.44, 6.47, 5.47], [1.79, 0.39, 9.48], [4.67, 3.45, 0.96], [1.1, 12.8, 4.3]], "Te": [[10.78, 10.96, 4.49], [11.25, 7.09, 14.21], [9.78, 4.02, 8.04], [4.16, 8.19, 12.58], [7.38, 13.28, 12.01], [6.66, 0.11, 3.54], [7.89, 1.14, 10.09], [5.72, 7.89, 2.72], [10.95, 0.34, 11.96], [0.89, 12.48, 6.86], [13.96, 10.52, 14.41], [1.1, 6.99, 2.98], [4.44, 2.33, 7.45], [12.46, 12.29, 6.18], [14.9, 10.83, 3.42], [4.32, 7.1, 6.95], [14.89, 2.07, 12.33], [10.39, 2.6, 4.4], [3.8, 0.53, 11.18], [3.14, 1.48, 15.01], [5.94, 14.34, 14.14], [14.78, 8.54, 6.81], [2.76, 0.09, 7.0], [9.8, 7.13, 7.45], [13.69, 6.44, 9.62], [11.69, 14.67, 9.32], [0.32, 2.5, 9.5], [9.2, 9.87, 8.37], [7.18, 13.29, 1.25], [3.45, 9.13, 5.19], [7.89, 2.06, 5.66], [3.87, 0.48, 3.59], [6.86, 4.53, 5.23], [3.63, 3.42, 3.35], [6.64, 11.15, 5.33], [7.76, 8.76, 4.37], [12.53, 10.6, 8.45], [2.23, 5.13, 6.77], [8.88, 9.86, 1.1], [2.41, 9.23, 0.19], [4.45, 5.86, 14.9], [2.8, 11.64, 12.69], [12.38, 4.5, 11.18], [12.23, 2.78, 8.55], [8.72, 6.55, 11.42], [13.91, 2.29, 0.06], [11.0, 12.08, 10.26], [8.68, 12.75, 4.3], [8.57, 14.39, 8.07], [9.96, 1.0, 14.92], [1.5, 4.88, 15.17], [12.25, 13.65, 2.12], [13.91, 6.18, 14.62], [3.67, 12.59, 3.99], [6.01, 4.95, 8.89], [13.38, 5.17, 5.63], [1.94, 6.81, 11.75], [15.12, 1.11, 6.22], [12.64, 13.68, 13.29], [9.41, 9.93, 13.51], [1.4, 13.5, 0.79], [3.14, 4.34, 11.16], [7.01, 10.59, 12.33], [9.51, 6.01, 3.2], [7.21, 2.67, 1.3], [5.82, 13.58, 7.94], [6.49, 9.14, 8.65], [7.24, 6.46, 15.0], [10.79, 12.3, 0.05], [13.49, 3.93, 3.17], [4.84, 10.36, 0.84], [6.49, 2.92, 12.48], [0.45, 13.49, 10.22], [12.92, 8.65, 11.06], [12.03, 1.07, 6.06], [0.2, 9.95, 12.01], [2.55, 9.8, 9.44], [0.31, 0.06, 3.67], [12.55, 8.34, 2.82], [1.11, 13.87, 13.05], [10.56, 3.75, 14.49]]}}, "density": {"method": "The volume that VASP's r²SCAN+rVV10 gave after the learned potential's quench.", "known_error": "It was about 4% under the measured density in 32 chalcogenide glasses and films.", "g_per_cm3": 5.54}, "thermal_conductivity": {"method": "Calculated by the harmonic theory of Allen and Feldman, in r²SCAN+rVV10 without spin, by our plane-wave PAW DFT code. That relaxed the cell's atoms again at its volume, to 0.003 eV/Å, and found its force constants by perturbation theory, at 300 eV and Γ. They were interpolated to 4×4×4 wavevectors. The long-ranged forces of the Born charges are left out in this cell, where the filled and empty levels at that k-point, which may be a defect's, lie within 0.5 eV, and the levels there are smeared by 0.05 eV. A mode's diffusivity sums its couplings to the others by the heat flux, and we gave that sum's delta function a Gaussian's standard deviation of 0.26 meV, which is four spacings of the lower half of the modes. The modes have Bose–Einstein statistics, and the structure is frozen at every temperature. Anharmonicity, the long free paths of sound waves, any electrons' heat and a film's interfaces are left out.", "known_error": "It usually reads low, and it failed its check on changes. For about 35 chalcogenide glasses and films at room temperature, it gave a median of about 0.75 of the measured value, and 0.6 to 1.15 for eight in ten. Most bulk selenides read about 0.7, as did Ge₂Sb₂Te₅, the best-measured film, while one laboratory's films and two Te-rich glasses mostly read high. It followed the changes among bulk Ge–Ga–Se glasses, but among like tellurides it did worse than assuming none. Other temperatures are unchecked, and many such glasses soften or crystallise below 600 K.", "at_300_k_w_per_m_k": 0.131, "along_x_y_and_z_at_300_k_w_per_m_k": [0.141, 0.126, 0.125], "by_temperature_w_per_m_k": {"100 K": 0.125, "150 K": 0.128, "200 K": 0.13, "250 K": 0.13, "300 K": 0.131, "400 K": 0.131, "500 K": 0.131, "600 K": 0.131}}, "run_times": ["r²SCAN+rVV10 relaxation, perturbation theory and Allen–Feldman sums in our DFT code (100 atoms): 3,736 s on 16 vCPUs (AMD EPYC)."]}